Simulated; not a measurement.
{"formula": "Ti5Rh6Al", "space_group": "Immm", "property": "Bader charges", "method": {"name": "r²SCAN, with Bader's analysis of the density", "program": "our DFT code", "known_error": "In our tests on over 100 crystals, our DFT code's and VASP's mean charges of an element differed by 0.01 e in the median, and by about 0.3 e at most, in perchlorates, where our DFT code's match a calculation with all the electrons."}, "notes": ["Sites are numbered by element in the order of the structure's list, and are given only where an element's atoms differ by 0.05 e or more.", "A Bader charge is not an oxidation state: in a salt it's usually smaller, and in an alloy it also counts how the atoms share the space.", "Our own script averages the atoms' charges, and gives any maximum of the density on a bond between two like atoms of a non-metal or metalloid to those atoms.", "Electrons between the atoms, as in an electride, count as an atom's unless the density has a maximum there.", "The remaining notes are on the crystal's structure and ground state.", "r²SCAN can give a metal moments that are too large, or that the real one lacks, and can choose the wrong order."], "caution": "The crystal's structure or ground state is in some doubt; see the notes after the results.", "structure": {"cell": {"a": 4.168, "b": 6.744, "c": 12.367}, "sites": [["Ti", "2a", 0, 0, 0], ["Ti", "4i", 0, 0, 0.3269], ["Ti", "4j", 0.5, 0, 0.1521], ["Rh", "4h", 0, 0.2256, 0.5], ["Rh", "8l", 0, 0.2648, 0.1679], ["Al", "2d", 0.5, 0, 0.5]], "relaxed_in": "r²SCAN", "starting_structure": "a calculated one from the Alexandria database"}, "values": {"mean_charges_e": {"Ti": 1.43, "Rh": -1.51, "Al": 1.91}, "charges_of_unlike_sites_e": {"Ti1": 1.3, "Ti2": 1.51, "Ti3": 1.42, "Rh1": -1.63, "Rh2": -1.45}, "mean_basin_volumes_Å3": {"Ti": 9.6, "Rh": 20.0, "Al": 5.8}}, "ground_state": {"method": "r²SCAN", "program": "our DFT code", "energy_above_hull_meV_per_atom": 14, "magnetic_order": "antiferromagnetic", "kind_of_order_is_decided_in_this_method": false}, "notes_on_the_results": {"notes": ["The remaining notes are on the crystal's structure and ground state.", "The magnetic order is undecided, since the lowest states are too close to rank with confidence."]}, "run_times": {"this_property": ["Our DFT code, r²SCAN single point with Bader charges (24 atoms, 240 k-points, spin-polarised): 87 s on 16 vCPUs (AMD EPYC)."]}}